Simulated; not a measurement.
{"formula": "Sr2Pt3Al9", "space_group": "Cmcm", "property": "relaxed structure and formation energy", "method": {"name": "r²SCAN", "program": "dft", "known_error": "On alloys and other crystals with few anions or none in our tests, it missed measured formation enthalpies by 0.05 eV per atom and volumes by 1.5% on average. Its competing phases and elements may have used any of our builds. Put on one zero, their energies agreed within 0.13 meV per atom in nine of ten, but about one magnetic run in fifty ended in another state."}, "notes": ["A learned potential took the relaxation's first steps, and DFT finished it. No distortion of lower symmetry was looked for, except any that an order of spins or orbitals brings, so the crystal may be unstable against one.", "The values with spin–orbit coupling rest on a further run, with no atom moved. All the others leave it out.", "The hull is built from a list of measured and predicted phases of these elements, in the same method. Most of those were relaxed by a learned potential and then loosely by DFT, which in a few left the potential's cell as it was.", "In our tests the cohesive energies of 22 transition metals missed by 0.4 eV per atom on average, and a compound carries its elements' errors in proportion.", "The states at the Fermi level are averaged over about 0.1 eV.", "A label such as Pt1 counts that element's sites, in the structure's order.", "The formation energy is relative to fcc Sr (ferromagnetic in r²SCAN, unlike the real metal; the moments lower that metal by about 8 meV per Sr atom), fcc Pt and fcc Al.", "Our list of phases has no other structure of this formula, so none was compared."], "structure": {"cell": {"a": 13.245, "b": 7.725, "c": 9.669}, "sites": [["Sr", "8g", 0.163, 0.1669, 0.25], ["Pt", "4a", 0, 0, 0], ["Pt", "8e", 0.3297, 0, 0], ["Al", "4c", 0, 0.8654, 0.25], ["Al", "8f", 0, 0.3353, 0.0491], ["Al", "8g", 0.1006, 0.5588, 0.25], ["Al", "16h", 0.1655, 0.1693, 0.5729]], "relaxed_in": "r²SCAN", "before_relaxation": {"source": "a guess, made by putting other elements into another crystal's structure, and relaxing or resizing it with learned potentials", "space_group": "Cmcm", "cell": {"a": 13.272, "b": 7.728, "c": 9.668}, "sites": [["Sr", "8g", 0.1639, 0.1667, 0.25], ["Pt", "4a", 0, 0, 0], ["Pt", "8e", 0.3297, 0, 0], ["Al", "4c", 0, 0.8656, 0.25], ["Al", "8f", 0, 0.3377, 0.0514], ["Al", "8g", 0.1018, 0.5605, 0.25], ["Al", "16h", 0.164, 0.1702, 0.5715]]}}, "values": {"formation_energy_eV_per_atom": -0.806, "energy_above_hull_meV_per_atom": 9, "cohesive_energy_eV_per_atom": 4.59, "band_gap_eV": 0.0, "states_at_fermi_level_per_eV_per_atom": 0.16, "unenhanced_sommerfeld_coefficient_mJ_per_K2_per_mol_of_atoms": 0.38, "density_g_per_cm3": 6.74, "volume_Å3_per_atom": 17.66, "magnetic_order": "none", "formation_energy_with_spin_orbit_eV_per_atom": -0.802, "band_gap_with_spin_orbit_eV": 0.0, "states_at_fermi_level_with_spin_orbit_per_eV_per_atom": 0.16, "dimensions_of_bonding": 3, "is_polar": false, "nearest_neighbours_Å": {"Pt–Al": 2.63, "Sr–Al": 3.11}, "neighbours": {"Sr": "11 Al at 3.11 to 3.24 Å and 6 Pt (2 at 3.49, 2 at 3.52 and 2 at 3.53 Å)", "Pt1": "8 Al (4 at 2.63 and 4 at 2.65 Å) and 4 Sr at 3.49 Å", "Pt2": "8 Al (6 at 2.63 and 2 at 2.65 Å)", "Al1 and Al3": "2 Pt at 2.63 Å, 6 Al at 2.66 to 2.92 Å and 2 Sr at 3.14 to 3.24 Å", "Al2": "3 Pt at 2.63 Å, 5 Al (1 at 2.72, 2 at 2.80 and 2 at 2.92 Å) and 2 Sr at 3.18 Å", "Al4": "3 Pt (1 at 2.63 and 2 at 2.65 Å), 5 Al at 2.79 to 2.97 Å and 3 Sr (2 at 3.11 and 1 at 3.12 Å)"}, "lowest_mixture_of_other_formulas": [{"formula": "Sr2Pt3Al8", "space_group": "P4_2/nmc", "share_of_atoms": 0.743, "formation_energy_eV_per_atom": -0.875, "structure_is_from": "OQMD"}, {"formula": "SrPt3Al9", "space_group": "R32", "share_of_atoms": 0.186, "formation_energy_eV_per_atom": -0.792, "structure_is_by_analogy": true}, {"formula": "SrAl4", "space_group": "I4/mmm", "share_of_atoms": 0.071, "formation_energy_eV_per_atom": -0.26, "structure_is_from": "the Materials Project"}], "energy_above_that_mixture_meV_per_atom": 9}, "notes_on_the_results": {"notes": ["The relaxed crystal is itself among the listed phases, one built by analogy with a form of Ca₂Pt₃Al₉.", "No moments survive from a start with parallel spins."]}, "run_times": {"relaxation_and_ground_state": ["The learned potential PET-MAD, first guess at the structure, which DFT may not use (28 atoms): 17 s on 4 vCPUs (AMD EPYC).", "r²SCAN single point (28 atoms, 3×3×3 k-mesh, spin-polarised): 34 s on 4 vCPUs (Intel Xeon).", "r²SCAN single point, 3 runs (28 atoms): from 6 s (72 k-points, light settings) to 16 s (72 k-points, spin-polarised, light settings) on 16 vCPUs, summing to 34 s.", "r²SCAN relaxation (28 atoms, 96 k-points, 5 steps): 20 s on 16 vCPUs (Intel Xeon).", "r²SCAN single point with band energies (28 atoms, 96 k-points, bands at 106 k-points): 68 s on 16 vCPUs (AMD EPYC).", "r²SCAN single point with density of states (28 atoms, 48 k-points, 384-point k-mesh for the density of states): 14 s on 16 vCPUs (AMD EPYC).", "r²SCAN+SOC single point with density of states (28 atoms, 48 k-points, 384-point k-mesh for the density of states): 70 s on 16 vCPUs (Intel Xeon).", "Together these used 58 vCPU-minutes."]}}